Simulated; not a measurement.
{"series": "A film of tetragonal (P4mm) KNbO₃ (001), 17 cation planes thick, at the polar bulk's lattice, between Co-ended CoAl(001) electrodes", "what_changes": "the film's endings", "about": "These values are gathered from the members' own records, and the series may have further members that aren't given here. A pair of members is compared in the methods that have both. The methods disagree on it if two put it in opposite orders, each by more than any stated margin, and it's otherwise too close to tell if one is within that margin. Signs are counted likewise. A percentage is null where the mean size is within the margin. Agreement between methods doesn't show that they're right.", "quantities": [{"quantity": "the electron barrier at the top electrode, with the polarisation pointing towards it, with HSE06's band edges, in eV", "methods_and_checks": ["Each is a shorted, periodic stack at 0 K, relaxed in r²SCAN+rVV10 in VASP from one domain, with interfaces that the learned potential PET-MAD proposed. The other methods are single points on that structure. The electrodes are strained onto the film, by amounts and in cells that can differ between members. An alloy is one ordered arrangement. A stack with an electrode of pure Fe, Co or Ni has collinear spin, and any other has no spin, even if it's magnetic. A barrier is the distance from the Fermi level to the film's band edge, extrapolated to its outermost cations along the straight line of the electrostatic potential at its middle's atoms, whose slope is the field. In a polar (001) fluorite that line is fitted with a tail from each face, which falls to 31% a plane, so its field is the one that the middle would have without the faces' distortions. The values with HSE06's edges are r²SCAN+rVV10's, moved by HSE06's shift of the edge in the film's bulk, so for one bulk their changes are r²SCAN+rVV10's own. These ideal interfaces miss our marks against measured ones, which are rough, oxidised and full of defects. Our 52 barriers with HSE06's edges are a mean of 0.6 eV (28%) off, counting three that we couldn't calculate as wholly wrong, and their changes between electrodes 0.47 eV (94%), with 71% of signs right. In GaN the Fermi level always came out too near the valence band, by up to 1.2 eV. In our own tests, HSE06 in the whole stack differed from its edges alone by a mean of 0.15 eV, and by up to 0.7 (25%). An electrode twice as thick moved two stacks' barriers by up to 0.07 eV (3%), and Quantum ESPRESSO matched VASP's PBEsol barriers to a mean of 0.01 eV (under 1%). Faces of nearly the same energy can have very different barriers, and the search can miss a lower one. Between HfO₂, Hf₀.₅Zr₀.₅O₂ and ZrO₂ on one electrode, beyond the usual shift between those films, 30% of the barriers differed by over 0.25 eV (14% of their mean), and the worst by 2.5 eV, which can reverse the change on switching. So such a difference may come from the face that was found, and not from the film or electrode."]}, {"quantity": "the electron barrier at the top electrode, with the polarisation pointing towards it, in eV", "methods_and_checks": ["Each is a shorted, periodic stack at 0 K, relaxed in r²SCAN+rVV10 in VASP from one domain, with interfaces that the learned potential PET-MAD proposed. The other methods are single points on that structure. The electrodes are strained onto the film, by amounts and in cells that can differ between members. An alloy is one ordered arrangement. A stack with an electrode of pure Fe, Co or Ni has collinear spin, and any other has no spin, even if it's magnetic. A barrier is the distance from the Fermi level to the film's band edge, extrapolated to its outermost cations along the straight line of the electrostatic potential at its middle's atoms, whose slope is the field. In a polar (001) fluorite that line is fitted with a tail from each face, which falls to 31% a plane, so its field is the one that the middle would have without the faces' distortions. These ideal interfaces miss our marks against measured ones, which are rough, oxidised and full of defects. Our 52 barriers with HSE06's edges are a mean of 0.6 eV (28%) off, counting three that we couldn't calculate as wholly wrong, and their changes between electrodes 0.47 eV (94%), with 71% of signs right. In GaN the Fermi level always came out too near the valence band, by up to 1.2 eV. In our own tests, HSE06 in the whole stack differed from its edges alone by a mean of 0.15 eV, and by up to 0.7 (25%). An electrode twice as thick moved two stacks' barriers by up to 0.07 eV (3%), and Quantum ESPRESSO matched VASP's PBEsol barriers to a mean of 0.01 eV (under 1%). Faces of nearly the same energy can have very different barriers, and the search can miss a lower one. Between HfO₂, Hf₀.₅Zr₀.₅O₂ and ZrO₂ on one electrode, beyond the usual shift between those films, 30% of the barriers differed by over 0.25 eV (14% of their mean), and the worst by 2.5 eV, which can reverse the change on switching. So such a difference may come from the face that was found, and not from the film or electrode."]}, {"quantity": "the electron barrier at the top electrode, with the polarisation pointing away from it, with HSE06's band edges, in eV", "methods_and_checks": ["Each is a shorted, periodic stack at 0 K, relaxed in r²SCAN+rVV10 in VASP from one domain, with interfaces that the learned potential PET-MAD proposed. The other methods are single points on that structure. The electrodes are strained onto the film, by amounts and in cells that can differ between members. An alloy is one ordered arrangement. A stack with an electrode of pure Fe, Co or Ni has collinear spin, and any other has no spin, even if it's magnetic. A barrier is the distance from the Fermi level to the film's band edge, extrapolated to its outermost cations along the straight line of the electrostatic potential at its middle's atoms, whose slope is the field. In a polar (001) fluorite that line is fitted with a tail from each face, which falls to 31% a plane, so its field is the one that the middle would have without the faces' distortions. The values with HSE06's edges are r²SCAN+rVV10's, moved by HSE06's shift of the edge in the film's bulk, so for one bulk their changes are r²SCAN+rVV10's own. These ideal interfaces miss our marks against measured ones, which are rough, oxidised and full of defects. Our 52 barriers with HSE06's edges are a mean of 0.6 eV (28%) off, counting three that we couldn't calculate as wholly wrong, and their changes between electrodes 0.47 eV (94%), with 71% of signs right. In GaN the Fermi level always came out too near the valence band, by up to 1.2 eV. In our own tests, HSE06 in the whole stack differed from its edges alone by a mean of 0.15 eV, and by up to 0.7 (25%). An electrode twice as thick moved two stacks' barriers by up to 0.07 eV (3%), and Quantum ESPRESSO matched VASP's PBEsol barriers to a mean of 0.01 eV (under 1%). Faces of nearly the same energy can have very different barriers, and the search can miss a lower one. Between HfO₂, Hf₀.₅Zr₀.₅O₂ and ZrO₂ on one electrode, beyond the usual shift between those films, 30% of the barriers differed by over 0.25 eV (14% of their mean), and the worst by 2.5 eV, which can reverse the change on switching. So such a difference may come from the face that was found, and not from the film or electrode."], "members": [{"member": "ending in KO", "note": "It has doubts on the k-mesh and spin. ", "HSE06's edges on r²SCAN+rVV10's line-up": 0.91}, {"member": "ending in NbO₂", "note": "It has doubts on the k-mesh. "}]}, {"quantity": "the electron barrier at the top electrode, with the polarisation pointing away from it, in eV", "methods_and_checks": ["Each is a shorted, periodic stack at 0 K, relaxed in r²SCAN+rVV10 in VASP from one domain, with interfaces that the learned potential PET-MAD proposed. The other methods are single points on that structure. The electrodes are strained onto the film, by amounts and in cells that can differ between members. An alloy is one ordered arrangement. A stack with an electrode of pure Fe, Co or Ni has collinear spin, and any other has no spin, even if it's magnetic. A barrier is the distance from the Fermi level to the film's band edge, extrapolated to its outermost cations along the straight line of the electrostatic potential at its middle's atoms, whose slope is the field. In a polar (001) fluorite that line is fitted with a tail from each face, which falls to 31% a plane, so its field is the one that the middle would have without the faces' distortions. These ideal interfaces miss our marks against measured ones, which are rough, oxidised and full of defects. Our 52 barriers with HSE06's edges are a mean of 0.6 eV (28%) off, counting three that we couldn't calculate as wholly wrong, and their changes between electrodes 0.47 eV (94%), with 71% of signs right. In GaN the Fermi level always came out too near the valence band, by up to 1.2 eV. In our own tests, HSE06 in the whole stack differed from its edges alone by a mean of 0.15 eV, and by up to 0.7 (25%). An electrode twice as thick moved two stacks' barriers by up to 0.07 eV (3%), and Quantum ESPRESSO matched VASP's PBEsol barriers to a mean of 0.01 eV (under 1%). Faces of nearly the same energy can have very different barriers, and the search can miss a lower one. Between HfO₂, Hf₀.₅Zr₀.₅O₂ and ZrO₂ on one electrode, beyond the usual shift between those films, 30% of the barriers differed by over 0.25 eV (14% of their mean), and the worst by 2.5 eV, which can reverse the change on switching. So such a difference may come from the face that was found, and not from the film or electrode."], "members": [{"member": "ending in KO", "note": "It has doubts on the k-mesh and spin. ", "PBEsol": 0.48, "LDA": 0.47, "RPBE": 0.54}, {"member": "ending in NbO₂", "note": "It has doubts on the k-mesh. ", "r²SCAN+rVV10": 0.48, "PBEsol": 0.33, "LDA": 0.31, "RPBE": 0.37}]}, {"quantity": "the upward polarisation in the film's middle, as a share of the bulk's at the same strain, after relaxing from the upward state", "methods_and_checks": ["Each is a shorted, periodic stack at 0 K, relaxed in r²SCAN+rVV10 in VASP from one domain, with interfaces that the learned potential PET-MAD proposed. The other methods are single points on that structure. The electrodes are strained onto the film, by amounts and in cells that can differ between members. An alloy is one ordered arrangement. A stack with an electrode of pure Fe, Co or Ni has collinear spin, and any other has no spin, even if it's magnetic. The barriers' changes on switching also miss our mark. Eight are a mean of 0.7 eV (130%) from measured ones, which is worse than guessing no change. SrRuO₃'s screening length on BaTiO₃ is 2.1 and 3.4 times two measured ones. An electrode twice as thick moved two stacks' changes by 0.05 eV (14 and 10%). Faces of nearly the same energy can have very different barriers, and the search can miss a lower one. Between HfO₂, Hf₀.₅Zr₀.₅O₂ and ZrO₂ on one electrode, beyond the usual shift between those films, 30% of the barriers differed by over 0.25 eV (14% of their mean), and the worst by 2.5 eV, which can reverse the change on switching. So such a difference may come from the face that was found, and not from the film or electrode."], "members": [{"member": "ending in KO", "note": "It has doubts on the k-mesh and spin. ", "r²SCAN+rVV10": 0.72}, {"member": "ending in NbO₂", "note": "It has doubts on the k-mesh. "}]}, {"quantity": "the top electrode's electron barrier with the polarisation pointing away from it, less that with it pointing towards it, in eV", "methods_and_checks": ["Each is a shorted, periodic stack at 0 K, relaxed in r²SCAN+rVV10 in VASP from one domain, with interfaces that the learned potential PET-MAD proposed. The other methods are single points on that structure. The electrodes are strained onto the film, by amounts and in cells that can differ between members. An alloy is one ordered arrangement. A stack with an electrode of pure Fe, Co or Ni has collinear spin, and any other has no spin, even if it's magnetic. A barrier is the distance from the Fermi level to the film's band edge, extrapolated to its outermost cations along the straight line of the electrostatic potential at its middle's atoms, whose slope is the field. In a polar (001) fluorite that line is fitted with a tail from each face, which falls to 31% a plane, so its field is the one that the middle would have without the faces' distortions. A cubic electrode on a perovskite starts from one registry in both polarities, and otherwise each polarity has its own lowest interfaces. A change in their bonding can outweigh the imperfect screening, and reverse the sign. The barriers' changes on switching also miss our mark. Eight are a mean of 0.7 eV (130%) from measured ones, which is worse than guessing no change. SrRuO₃'s screening length on BaTiO₃ is 2.1 and 3.4 times two measured ones. An electrode twice as thick moved two stacks' changes by 0.05 eV (14 and 10%). Faces of nearly the same energy can have very different barriers, and the search can miss a lower one. Between HfO₂, Hf₀.₅Zr₀.₅O₂ and ZrO₂ on one electrode, beyond the usual shift between those films, 30% of the barriers differed by over 0.25 eV (14% of their mean), and the worst by 2.5 eV, which can reverse the change on switching. So such a difference may come from the face that was found, and not from the film or electrode."]}, {"quantity": "the top electrode's effective screening length, in Å", "methods_and_checks": ["Each is a shorted, periodic stack at 0 K, relaxed in r²SCAN+rVV10 in VASP from one domain, with interfaces that the learned potential PET-MAD proposed. The other methods are single points on that structure. The electrodes are strained onto the film, by amounts and in cells that can differ between members. An alloy is one ordered arrangement. A stack with an electrode of pure Fe, Co or Ni has collinear spin, and any other has no spin, even if it's magnetic. A barrier is the distance from the Fermi level to the film's band edge, extrapolated to its outermost cations along the straight line of the electrostatic potential at its middle's atoms, whose slope is the field. In a polar (001) fluorite that line is fitted with a tail from each face, which falls to 31% a plane, so its field is the one that the middle would have without the faces' distortions. The effective screening length is ε₀ times the barrier's change on switching, over the displacement field's. A cubic electrode on a perovskite starts from one registry in both polarities, and otherwise each polarity has its own lowest interfaces. A change in their bonding can outweigh the imperfect screening, and reverse the sign. The barriers' changes on switching also miss our mark. Eight are a mean of 0.7 eV (130%) from measured ones, which is worse than guessing no change. SrRuO₃'s screening length on BaTiO₃ is 2.1 and 3.4 times two measured ones. An electrode twice as thick moved two stacks' changes by 0.05 eV (14 and 10%). Faces of nearly the same energy can have very different barriers, and the search can miss a lower one. Between HfO₂, Hf₀.₅Zr₀.₅O₂ and ZrO₂ on one electrode, beyond the usual shift between those films, 30% of the barriers differed by over 0.25 eV (14% of their mean), and the worst by 2.5 eV, which can reverse the change on switching. So such a difference may come from the face that was found, and not from the film or electrode."]}, {"quantity": "the field along the polarisation, in MV/cm", "methods_and_checks": ["Each is a shorted, periodic stack at 0 K, relaxed in r²SCAN+rVV10 in VASP from one domain, with interfaces that the learned potential PET-MAD proposed. The other methods are single points on that structure. The electrodes are strained onto the film, by amounts and in cells that can differ between members. An alloy is one ordered arrangement. A stack with an electrode of pure Fe, Co or Ni has collinear spin, and any other has no spin, even if it's magnetic. A barrier is the distance from the Fermi level to the film's band edge, extrapolated to its outermost cations along the straight line of the electrostatic potential at its middle's atoms, whose slope is the field. In a polar (001) fluorite that line is fitted with a tail from each face, which falls to 31% a plane, so its field is the one that the middle would have without the faces' distortions. A cubic electrode on a perovskite starts from one registry in both polarities, and otherwise each polarity has its own lowest interfaces. A change in their bonding can outweigh the imperfect screening, and reverse the sign. The barriers' changes on switching also miss our mark. Eight are a mean of 0.7 eV (130%) from measured ones, which is worse than guessing no change. SrRuO₃'s screening length on BaTiO₃ is 2.1 and 3.4 times two measured ones. An electrode twice as thick moved two stacks' changes by 0.05 eV (14 and 10%). Faces of nearly the same energy can have very different barriers, and the search can miss a lower one. Between HfO₂, Hf₀.₅Zr₀.₅O₂ and ZrO₂ on one electrode, beyond the usual shift between those films, 30% of the barriers differed by over 0.25 eV (14% of their mean), and the worst by 2.5 eV, which can reverse the change on switching. So such a difference may come from the face that was found, and not from the film or electrode."]}]}